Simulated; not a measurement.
{"formula": "NbAgAu2", "space_group": "P4/mmm", "property": "Mössbauer parameters", "of": {"nucleus": "197Au"}, "method": {"name": "r²SCAN", "program": "dft", "known_error": "Those of linear gold(I) were 11 to 38% too small, and those of square-planar gold(III) up to 1.9 mm/s off, most of all where the measured one is near zero."}, "notes": ["Spin–orbit coupling is left out, which can move the gradients at and beside Au. In our tests it moved some heavy elements' by next to nothing, and Bi's in Bi₂Se₃ by over half.", "The line was fitted to shifts from −1.47 to +2.45 mm/s, so one outside that range may be further off."], "values": {"sites": {"Au": {"isomer_shift_mm_per_s": null, "quadrupole_splitting_mm_per_s": -0.4, "Vzz_1e21_V_per_m2": -3.81, "asymmetry": 0, "Vzz_axis": "along c"}}}, "structure": {"cell": {"a": 2.903, "c": 8.25}, "sites": [["Nb", "1a", 0, 0, 0], ["Ag", "1b", 0, 0, 0.5], ["Au", "2h", 0.5, 0.5, 0.2458]], "relaxed_in": "r²SCAN", "starting_structure": "a calculated one from the Alexandria database"}, "ground_state": {"method": "r²SCAN", "program": "dft", "energy_above_hull_meV_per_atom": 19, "magnetic_order": "none"}, "notes_on_the_results": {"notes": ["The parameters are for atoms at rest. Velocities are for the γ ray of 77.3 keV. The splitting has the sign of eQVzz, for the ground level's tabulated quadrupole moment Q of +547 mb (Stone, IAEA, INDC(NDS)-0833, 2021).", "At Au the isomer shift comes out as +2.79 mm/s.", "By Löwdin's projections in the DFT code, Au's d orbitals hold 9.64 electrons, and dxy + dx²−y² − (dxz + dyz)/2 − dz² is +0.01, with z along the axis of Vzz. These counts move charge from anions to cations, so they compare only between sites with like neighbours, and to about 0.03 electron. A positive imbalance makes Vzz more positive, but uneven p orbitals, which aren't counted, often outweigh it.", "The isomer shift is against a source in Pt, from the density at the nucleus by a straight line that is fitted to the measured shifts of 12 sites. It misses those by nearly a fifth of their range, so the shift isn't given as a value."]}, "run_times": {"this_property": ["r²SCAN single point with electric field gradients (4 atoms, 14,112 k-points): 2.4 min on 4 vCPUs (Intel Xeon).", "r²SCAN single point with electric field gradients on a coarser k-mesh as a check (4 atoms, 5,488 k-points): 30 s on 4 vCPUs (Intel Xeon).", "r²SCAN single point (4 atoms, 3,072 k-points): 16 s on 4 vCPUs (AMD EPYC).", "Together these used 13 vCPU-minutes."]}}